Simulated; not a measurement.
{"formula": "Tl4USe4", "space_group": "C2/m", "property": "relaxed structure and formation energy", "method": {"name": "r²SCAN+rVV10", "program": "dft", "known_error": "On compounds of Pa to Cm in our tests, with or without rVV10, it missed over 50 measured formation enthalpies by 0.07 to 0.08 eV per atom and 147 volumes by 2.2% on average. Its competing phases and elements may have used any of our builds. Put on one zero, their energies agreed within 0.13 meV per atom in nine of ten, but about one magnetic run in fifty ended in another state."}, "notes": ["A learned potential took the relaxation's first steps, and DFT finished it. No distortion of lower symmetry was looked for, except any that an order of spins or orbitals brings, so the crystal may be unstable against one.", "The hull is built from a list of measured and predicted phases of these elements, in the same method. Most of those were relaxed by a learned potential and then loosely by DFT, which in a few left the potential's cell as it was.", "In our tests the cohesive energies of Th to Cm missed by up to 1 eV per atom.", "Without spin–orbit coupling, which lowers free atoms of Tl, Pb, Bi and Po, the cohesive energy is too high.", "A label such as Tl1 counts that element's sites, in the structure's order.", "The formation energy is relative to hcp Tl, α-U and trigonal Se.", "Our list of phases has no other structure of this formula, so none was compared.", "A partly filled 5f shell has several states in r²SCAN, and a calculation can end in one that is up to 0.1 eV per atom above the lowest, with another gap and another ranking of the magnetic orders.", "The moments on uranium are the spins alone, without the orbital moment, which opposes the spin and is usually as large or larger. The real moments on uranium, and their order, may be quite different, or they may vanish.", "Uranium has no stable isotope, so this crystal is radioactive.", "r²SCAN+rVV10 can choose the wrong magnetic order, or give one to a crystal that really has none."], "caution": "Some of these results are doubtful; see the notes after them.", "structure": {"cell": {"a": 14.103, "b": 4.273, "c": 10.572, "beta": 120.98}, "sites": [["Tl", "4i", 0.1875, 0, 0.76], ["Tl", "4i", 0.4211, 0, 0.5994], ["U", "2a", 0, 0, 0], ["Se", "4i", 0.1715, 0, 0.2955], ["Se", "4i", 0.3923, 0, 0.0603]], "relaxed_in": "r²SCAN+rVV10", "before_relaxation": {"source": "a calculated one from the Alexandria database", "space_group": "C2/m", "cell": {"a": 14.706, "b": 4.278, "c": 10.824, "beta": 120.9}, "sites": [["Tl", "4i", 0.1966, 0, 0.7744], ["Tl", "4i", 0.4147, 0, 0.6013], ["U", "2a", 0, 0, 0], ["Se", "4i", 0.1704, 0, 0.2869], ["Se", "4i", 0.4013, 0, 0.0662]]}}, "values": {"formation_energy_eV_per_atom": -0.855, "energy_above_hull_meV_per_atom": 0, "cohesive_energy_eV_per_atom": 3.77, "band_gap_eV": 0.59, "gap_is_direct": false, "least_direct_gap_eV": 0.77, "density_g_per_cm3": 8.34, "volume_Å3_per_atom": 30.35, "magnetic_order": "ferromagnetic", "kind_of_order_is_decided_in_this_method": false, "net_moment_μB_per_formula_unit": 2.0, "dimensions_of_bonding": 3, "is_polar": false, "nearest_neighbours_Å": {"U–Se": 2.8, "Tl–Se": 3.0}, "neighbours": {"Tl1": "5 Se (1 at 3.00, 2 at 3.17 and 2 at 3.41 Å)", "Tl2": "4 Se (2 at 3.00, 1 at 3.18 and 1 at 3.33 Å) and 5 Tl (1 at 3.77, 2 at 3.87 and 2 at 3.92 Å)", "U": "6 Se (2 at 2.80 and 4 at 2.88 Å) [USe₆ octahedron, angles 84 to 96°]", "Se1": "1 U at 2.80 Å and 5 Tl (2 at 3.00, 2 at 3.17 and 1 at 3.33 Å)", "Se2": "2 U at 2.88 Å and 4 Tl (1 at 3.00, 1 at 3.18 and 2 at 3.41 Å)"}, "lowest_mixture_of_other_formulas": [{"formula": "Tl2USe3", "space_group": "Fddd", "share_of_atoms": 0.667, "formation_energy_eV_per_atom": -1.031, "structure_is_from": "Alexandria"}, {"formula": "Tl2Se", "space_group": "P3", "share_of_atoms": 0.333, "formation_energy_eV_per_atom": -0.424, "structure_is_by_analogy": true}], "energy_above_that_mixture_meV_per_atom": -26}, "notes_on_the_results": {"notes": ["Another state ties with parallel spins, which are shown by convention.", "Through its 5 Se, Tl1 shares edges with 5 Tl and 3 U, and corners with 7 Tl (Tl–Se–Tl 72 to 169°) and 2 U. Through its 4 Se, Tl2 shares edges with 3 Tl and 2 U, and corners with 9 Tl (Tl–Se–Tl 72 to 169°) and 1 U. Through its 6 Se, U shares edges with 10 Tl and 2 U, and corners with 6 Tl.", "The strongest bonds, judged by their lengths, form a three-dimensional network, which would be layers without the Tl–Se bonds of 3.41 Å or more.", "The magnetic order is undecided, since the lowest states are too close to rank with confidence.", "The band gap is indirect, from the zone-boundary point k = (1, 0, −0.5) to the zone-boundary point k = (0.5, 0.5, 0). Both edges of the gap belong to the majority spin. The least direct gap within one spin lies at a point near k = (0.59, 0, −0.34). r²SCAN puts the filled 5f levels of uranium too high and the empty ones too low, so the real gap may be much wider than r²SCAN's. The calculation leaves out spin–orbit coupling, which may narrow or close its gap. In our tests on 202 insulators with thallium, it took 0.15 eV off the gap in the median, and up to 1.0. Here k is in the reciprocal axes of the conventional cell.", "Its bands and formation energy have no values with spin–orbit coupling, since the further runs for that didn't find the crystal's gap again, even without the coupling. Those runs have no gap, with the coupling or without it."]}, "run_times": {"relaxation_and_ground_state": ["The learned potential PET-OMat, first guess at the structure, which DFT may not use (9 atoms): 9 s on 4 vCPUs (AMD EPYC).", "r²SCAN+rVV10 single point, 2 runs (9 atoms): 30 s (81 k-points, light settings) and 60 s (36 k-points, spin-polarised) on 4 vCPUs (Intel Xeon).", "r²SCAN+rVV10 single point, 8 runs (spin-polarised): from 7 s (9 atoms, 80 k-points, light settings) to 33 s (18 atoms, 40 k-points, light settings) on 16 vCPUs, summing to 2.3 min.", "r²SCAN+rVV10 relaxation, 3 runs (9 atoms, spin-polarised): from 2.6 min (144 k-points, 2 steps) to 11 min (160 k-points, 4 steps) on 16 vCPUs, summing to 20 min.", "r²SCAN+rVV10 relaxation, 2 runs (18 atoms, 80 k-points, spin-polarised): 9.7 min (4 steps) and 31 min (5 steps) on 32 vCPUs (Intel Xeon).", "r²SCAN+rVV10 relaxation, with its SCF unconverged, 4 runs (spin-polarised): from 2.0 min (9 atoms, 160 k-points) to 6.5 min (18 atoms, 80 k-points, 2 steps) on 16 vCPUs, summing to 19 min.", "r²SCAN+rVV10 single point with band energies, 4 runs (9 atoms, spin-polarised): from 15 s (48 k-points, bands at 19 k-points) to 51 s (160 k-points, bands at 140 k-points) on 16 vCPUs (Intel Xeon), summing to 1.9 min.", "r²SCAN+rVV10+SOC single point with band energies (9 atoms, 48 k-points, bands at 19 k-points): 81 s on 16 vCPUs (Intel Xeon).", "Together these used 33 vCPU-hours."]}}